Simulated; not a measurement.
{"formula": "La2Cu4InSn3", "space_group": "P-4m2", "property": "orbital make-up of the electronic states", "method": {"name": "r²SCAN, with Löwdin's projections of the states", "program": "our DFT code", "known_error": "In our tests on 61 crystals, our DFT code and VASP agreed within 0.05 eV on a centre and 1 point on a share nine times in ten, but another choice of orbitals often changes a share by 10 to 60% of itself, and typically moves a centre by 0.1 eV, or by 0.3 for an early metal's d and 0.7 for a metal's p."}, "notes": ["Our DFT code projects the states on free atoms' orbitals, made orthogonal by Löwdin's method, and our own script averages over energy, so counts and shares are approximate.", "A shell's centre is the mean energy of the middle 80% of its filled states, over all its element's atoms, and its marks are the means around their 10% and 90% points. Its count includes its share of the bonds, so a formally empty shell has one too.", "Energies are from the Fermi level, and states are counted down to −12 eV, or −17 for La 5d, In 5s, In 5p, Sn 5s and Sn 5p. A shell may have gaps between its marks, so its centre is a mean and needn't be a level. Weight in a distant band can pull a mark far out, and the centre too.", "Densities of states are of both spins, and are converged to about 5%, except beside narrow peaks and in dips. Those at the Fermi level are averaged over about 0.1 eV, so beside a steep edge they take in its tail.", "The rest of the states lies in shells that aren't named, such as most elements' outer s, or in no orbital, as between the atoms. Most metals' empty p shells aren't projected on, so their neighbours' counts and shares take in part of that weight.", "The d shell of La is wide enough to take in part of the neighbours' states, so its weight in the filled states and at the Fermi level can be too high.", "The f shell of La is empty in the free atom, so its count is mixed in from other states, and its weight in the filled states and at the Fermi level depends much on the projection.", "These states are calculated without spin–orbit coupling, which would split In 5p and Sn 5p."], "values": {"filled_shells": {"La 5d": {"electrons_per_atom": 2.2, "centre_eV": -2.18, "lower_mark_eV": -6.7, "upper_mark_eV": -0.3}, "La 4f": {"electrons_per_atom": 0.2, "centre_eV": -1.61, "lower_mark_eV": -4.5, "upper_mark_eV": -0.2}, "Cu 3d": {"electrons_per_atom": 9.7, "centre_eV": -3.24, "lower_mark_eV": -3.9, "upper_mark_eV": -2.4}, "In 5s": {"electrons_per_atom": 1.2, "centre_eV": -5.76, "lower_mark_eV": -9.1, "upper_mark_eV": -1.7}, "In 5p": {"electrons_per_atom": 2.3, "centre_eV": -3.0, "lower_mark_eV": -8.0, "upper_mark_eV": -0.6}, "Sn 5s": {"electrons_per_atom": 1.4, "centre_eV": -7.68, "lower_mark_eV": -9.3, "upper_mark_eV": -2.9}, "Sn 5p": {"electrons_per_atom": 3.1, "centre_eV": -2.73, "lower_mark_eV": -5.3, "upper_mark_eV": -0.7}}, "states_at_the_fermi_level_per_eV_per_atom": 0.38, "mean_states_per_eV_per_atom_in_ranges_from_the_fermi_level": {"−1.5 to 0 eV": 0.54, "−0.3 to 0 eV": 0.39, "0 to 0.3 eV": 0.36, "0 to 1.5 eV": 0.31}, "shares_at_the_fermi_level_percent": {"La 5d": 33, "Sn 5p": 29, "Cu 3d": 12, "In 5p": 9, "La 4f": 5, "Sn 5s": 2, "In 5s": 2, "the rest": 7}, "states_at_the_fermi_level_per_eV_per_atom_of_its_element": {"La 5d": 0.62, "La 4f": 0.094, "Cu 3d": 0.11, "In 5s": 0.065, "In 5p": 0.34, "Sn 5s": 0.029, "Sn 5p": 0.37}}, "structure": {"cell": {"a": 4.461, "c": 10.735}, "sites": [["La", "2g", 0, 0.5, 0.2388], ["Cu", "1a", 0, 0, 0], ["Cu", "1b", 0.5, 0.5, 0], ["Cu", "2g", 0, 0.5, 0.6358], ["In", "1c", 0.5, 0.5, 0.5], ["Sn", "1d", 0, 0, 0.5], ["Sn", "2g", 0, 0.5, 0.8735]], "relaxed_in": "r²SCAN", "starting_structure": "a calculated one from the Alexandria database"}, "ground_state": {"method": "r²SCAN", "program": "our DFT code", "energy_above_hull_meV_per_atom": 0, "magnetic_order": "none"}, "notes_on_the_results": {"notes": ["Within 1.5 eV of the Fermi level the density of states, per eV and atom and averaged over about 0.1 eV, is highest (0.73) at −1.15 eV. Within 1.5 eV of the Fermi level it is lowest (0.12) at +1.00 eV."]}, "run_times": {"this_property": ["Our DFT code, r²SCAN single point with density of states (10 atoms, 256 k-points, 1,350-point k-mesh for the density of states): 39 s on 16 vCPUs (AMD EPYC)."]}}